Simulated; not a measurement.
{"formula": "Ce4NbO10", "space_group": "R-3m", "property": "relaxed structure and formation energy", "method": {"name": "r²SCAN+U (U = 1 eV on Ce)", "program": "dft", "known_error": "On oxides and halides of Ce and uranium in our tests, it missed measured formation enthalpies by 0.04 eV per atom on average."}, "notes": ["A learned potential took the relaxation's first steps, and DFT finished it. No distortion of lower symmetry was looked for, except any that an order of spins or orbitals brings, so the crystal may be unstable against one.", "The hull is built from a list of measured and predicted phases of these elements, in the same method. Most of those were relaxed by a learned potential and then loosely by DFT, which in a few left the potential's cell as it was.", "The energies of the metals with a U, and of O₂, F₂ and Cl₂, each have a shift that is fitted to measured formation enthalpies.", "The states at the Fermi level are averaged over about 0.1 eV.", "A label such as Ce1 counts that element's sites, in the structure's order.", "The formation energy is relative to Ce's fitted energy, bcc Nb and O₂'s fitted energy.", "Our list of phases has no other structure of this formula, so none was compared.", "r²SCAN+U can choose the wrong magnetic order, or give one to a crystal that really has none."], "caution": "Some of these results are doubtful; see the notes after them.", "values": {"formation_energy_eV_per_atom": -3.591, "energy_above_hull_meV_per_atom": 75, "band_gap_eV": 0.0, "states_at_fermi_level_per_eV_per_atom": 0.39, "unenhanced_sommerfeld_coefficient_mJ_per_K2_per_mol_of_atoms": 0.91, "density_g_per_cm3": 6.98, "volume_Å3_per_atom": 12.91, "magnetic_order": "ferromagnetic", "kind_of_order_is_decided_in_this_method": false, "net_moment_μB_per_formula_unit": 1.0, "dimensions_of_bonding": 3, "is_polar": false, "nearest_neighbours_Å": {"Nb–O": 1.96, "Ce–O": 2.33}, "neighbours": {"Ce1": "8 O (6 at 2.34, 1 at 2.37 and 1 at 2.42 Å) [CeO₈ cube]", "Ce2": "8 O at 2.33 to 2.52 Å [CeO₈ cube]", "Nb": "8 O (2 at 1.96 and 6 at 2.24 Å, the nearest two 180° apart)", "O1": "1 Nb at 1.96 Å and 3 Ce at 2.41 Å", "O2, O3 and O5": "4 Ce at 2.33 to 2.42 Å", "O4": "3 Nb at 2.24 Å and 1 Ce at 2.52 Å"}, "shortest_distances_of_other_pairs_Å": {"Ce–Nb": 3.67, "Ce–Ce": 3.81, "Nb–Nb": 3.81}, "lowest_mixture_of_other_formulas": [{"formula": "CeO2", "space_group": "Fm-3m", "share_of_atoms": 0.6, "formation_energy_eV_per_atom": -3.768, "structure_is_from": "the Materials Project"}, {"formula": "CeNbO4", "space_group": "C2/c", "share_of_atoms": 0.4, "formation_energy_eV_per_atom": -3.511, "structure_is_from": "the Materials Project"}], "energy_above_that_mixture_meV_per_atom": 75}, "structure": {"cell": {"a": 3.812, "c": 46.166}, "sites": [["Ce", "6c", 0, 0, 0.201], ["Ce", "6c", 0, 0, 0.397], ["Nb", "3a", 0, 0, 0], ["O", "6c", 0, 0, 0.0424], ["O", "6c", 0, 0, 0.1496], ["O", "6c", 0, 0, 0.2534], ["O", "6c", 0, 0, 0.3423], ["O", "6c", 0, 0, 0.4485]], "relaxed_in": "r²SCAN+U (U = 1 eV on Ce)", "before_relaxation": {"source": "a calculated one from the Alexandria database", "space_group": "R-3m", "cell": {"a": 3.83, "c": 46.367}, "sites": [["Ce", "6c", 0, 0, 0.2009], ["Ce", "6c", 0, 0, 0.3973], ["Nb", "3a", 0, 0, 0], ["O", "6c", 0, 0, 0.043], ["O", "6c", 0, 0, 0.1494], ["O", "6c", 0, 0, 0.2543], ["O", "6c", 0, 0, 0.3427], ["O", "6c", 0, 0, 0.4474]]}}, "notes_on_the_results": {"notes": ["Through its 8 O, Ce1 shares edges with 12 Ce. Through its 8 O, Ce2 shares edges with 9 Ce and 3 Nb. Through its 8 O, Nb shares edges with 6 Ce and 6 Nb.", "The magnetic order is undecided, since the lowest states are too close to rank with confidence.", "Occupations of the f shells' natural orbitals, out of 1 for each spin, with U = 1 eV on Ce: Ce1, 0.14, 0.07 × 2, 0.06, 0.04 × 2, 0.03 in both spins; Ce2, majority 0.51, 0.09, 0.04, 0.03 × 2, 0.02 × 2 and minority 0.08, 0.03 × 3, 0.02 × 3.", "The electrons with a U may settle in several states, and this is the lowest that a search found in this cell. The orbitals with a U have less symmetry than the starting structure, and the atoms were free to follow. The moment on Ce is the spin alone, without the orbital moment, which opposes the spin and is usually larger.", "Its Fermi level lies about 0.2 eV above a gap of about 1.7 eV, with 1 electron between them for every 15 atoms.", "The crystal comes out as a metal with its U, which suits insulators: a U favours moments, and an order of charges or orbitals that would open a gap can be missed."]}, "run_times": {"relaxation_and_ground_state": ["The learned potential PET-MAD, first guess at the structure, which DFT may not use (15 atoms): 12 s on 4 vCPUs (Intel Xeon).", "r²SCAN+U single point, 5 runs (15 atoms): from 41 s (32 k-points, spin-polarised, light settings) to 5.4 min (64 k-points, spin-polarised) on 4 vCPUs (Intel Xeon), summing to 9.9 min.", "r²SCAN+U single point, 11 runs (spin-polarised, light settings): from 45 s (15 atoms, 128 k-points) to 15 min (30 atoms, 64 k-points) on 16 vCPUs, summing to 40 min.", "r²SCAN+U search for the lowest filling of the orbitals, 2 runs (15 atoms, 16 k-points, spin-polarised, light settings): 49 s to 17 min each on 4 vCPUs (Intel Xeon).", "r²SCAN+U relaxation, 5 runs (spin-polarised): from 4.7 min (15 atoms, 507 k-points, 2 steps) to 12 min (30 atoms, 256 k-points, 2 steps) on 16 vCPUs (Intel Xeon), summing to 35 min.", "r²SCAN+U single point with band energies, 3 runs (15 atoms, 512 k-points, spin-polarised): from 3.2 min (bands at 44 k-points) to 5.2 min (bands at 341 k-points) on 16 vCPUs (Intel Xeon), summing to 12 min.", "Together these used 25 vCPU-hours."]}}